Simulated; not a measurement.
{"formula": "HfZr3O8", "space_group": "I-42m", "property": "point defect", "of": {"defect": "Cr on Hf's site"}, "method": {"name": "r²SCAN supercell at one k-point, searched from several starting structures in PBEsol, relaxed in VASP, given its energies by single points in our DFT code, corrected for its size, and set against HSE06's band edges, with VASP's changes of energy in a larger supercell of 144 atoms", "program": "VASP 6.6.1 for the supercells' structures, with our DFT code for their energies, our DFT code for the band edges and the permittivity, and pydefect 0.10.1 for the correction", "known_error": "Twenty-nine levels of Ti to Cu, nearly all in tetrahedral semiconductors, were 0.2 eV from measured ones on average, but both in gaps of over 3.5 eV were 0.8 too high; formation energies were 0.5 eV off for Schottky and Frenkel pairs, nearly all in halides, and a like calculation of neutral oxygen vacancies was 0.8 eV off; those tests had no larger supercell. All those tests but the oxygen vacancies' had VASP's energies for the supercells, and not our DFT code's. The cells weren't relaxed again in our DFT code, which would usually change the energies only slightly. A capture's relaxation and emission peak are more sensitive to that."}, "notes": ["Charges from +2 to −4 were calculated, in a supercell of 60 atoms whose images lie 9.6 Å apart. There, at one mean-value k-point, away from Γ, VASP relaxed 41 defect structures with PBEsol, and then, with r²SCAN, the best at each charge that the defect held. A relaxation stops, often at its first step in the second functional, once it is predicted to gain under 4 meV more in the first or 8 meV in the second, and that gain is counted. One that runs out of steps may have up to 50 meV left. The size correction (after Kumagai and Oba) uses a static permittivity of 18 to 86 by axis.", "The remaining notes are on the crystal's structure and ground state.", "The gap in r²SCAN is typically 20 to 30% too narrow, by our tests."], "caution": "Some of these results are doubtful; see the notes after them.", "values": {"host_band_gap_eV": 5.83, "stable_charges": null, "transition_levels": [{"charges": "+2/+1", "above_valence_band_eV": 1.94, "below_conduction_band_eV": 3.89}, {"charges": "+1/0", "above_valence_band_eV": 2.05, "below_conduction_band_eV": 3.78}, {"charges": "0/-1", "above_valence_band_eV": 2.65, "below_conduction_band_eV": 3.18}, {"charges": "-1/-2", "above_valence_band_eV": 4.72, "below_conduction_band_eV": 1.11}, {"charges": "-2/-4", "above_valence_band_eV": null, "below_conduction_band_eV": null}], "formation_energy_with_fermi_level_at_valence_band_top_eV": {"+2": -2.96, "+1": -1.03, "0": 1.03, "-1": 3.67, "-2": 8.39, "-4": 19.45}, "formation_energy_with_fermi_level_in_mid_gap_eV": 0.76, "growth_for_these_energies": {"favours_the_defect": "most", "chemical_potentials_from_elements_at_0_K_eV": {"Cr": -4.44, "Hf": -9.21}, "in_equilibrium_with": ["the phases into which the crystal would decompose, in its place", "O₂ gas at 1000 K and 1 bar", "solid ZrO₂ from the Materials Project", "solid Cr₂O₃ from the Materials Project"]}, "unpaired_electrons": {"+2": 0, "+1": 1, "0": 2, "-1": 3, "-2": 4, "-4": 2}, "capture_of_a_carrier": {"charge_before": 0, "captures": "electron", "zero_phonon_line_eV": 3.18, "relaxation_energy_eV": 1.81, "mean_phonon_energy_meV": 55, "huang_rhys_factor": 32.9, "classical_barrier_to_nonradiative_capture_eV": 0.26, "emission_peak_if_radiative_eV": 1.38, "emission_width_at_300_K_eV": 0.84}}, "structure": {"cell": {"a": 5.084, "c": 10.444}, "sites": [["Hf", "2a", 0, 0, 0], ["Zr", "2b", 0, 0, 0.5], ["Zr", "4d", 0, 0.5, 0.25], ["O", "8i", 0.2487, 0.2487, 0.098], ["O", "8i", 0.2501, 0.2501, 0.8487]], "relaxed_in": "r²SCAN", "starting_structure": "an ordered model of a disordered alloy, made by putting other elements into a structure from the Materials Project or the Crystallography Open Database and relaxing it with the learned potential PET-OMat"}, "ground_state": {"method": "r²SCAN", "program": "our DFT code", "energy_above_hull_meV_per_atom": 32, "magnetic_order": "none"}, "notes_on_the_results": {"notes": ["Aligned by the mean electrostatic potential, HSE06's valence-band top lies 0.71 eV below r²SCAN's, and its conduction-band bottom 0.41 eV above r²SCAN's, whose gap is 4.71 eV with the supercell's settings. These values leave out spin–orbit coupling, which hardly changes the ground state's gap. Unless it is said below, a deep level stays put while those edges move, so its depth changes by that edge's shift.", "The formation energies and levels are from single points in our DFT code with r²SCAN, at the same k-point, on the structures that VASP relaxed: the perfect cell's and the defect's at charges of +2, +1, 0, −1, −2, −3 and −4. The elements' energies are our DFT code's too, as the chemical potentials are. The structures, the spins, the orbitals that decide which states count, the changes in the larger supercell and the relaxation that follows a capture are VASP's. So are r²SCAN's own gap and band edges above, and the energy by which the perfect crystal traps a carrier, which therefore compares only roughly with the energies here.", "With r²SCAN, VASP also relaxed the states that are stable or nearly so in a larger supercell, of 144 atoms whose images lie 12.0 Å apart, and corrected them likewise. That changed their energies by +0.20 eV at +2, +0.09 eV at +1, +0.04 eV at 0, −0.05 eV at −1, +0.02 eV at −2 and +0.13 eV at −4. The results include those changes, while the structures, the relaxation that follows a capture and the energy of any state that wasn't run there are the first cell's. Counting from the valence-band top, the first cell alone gave (+2/+1) at 2.05 eV; (+1/0) at 2.10 eV; (0/−1) at 2.74 eV; (−1/−2) at 4.65 eV; (−2/−4) at 5.48 eV. Not all of that is settled. A still larger cell might move (+2/+1) by up to as much again, either way.", "Not every state passed its checks in the larger supercell: at a charge of −3, not every run there finished and came to rest. So that cell gives no settled energy at a charge of −3. Any figure for that charge is only rough, and takes its change from the nearest states that passed, as +0.08 eV at −3. That leaves the list of stable charges and the level (−2/−4) unsettled.", "At a charge of +2, it has 4 O at 1.67 Å, where Hf had 8 O at 2.06 to 2.39 Å. At a charge of +1, with one unpaired electron and 91% of the atoms' spin on one Cr, it has 4 O at 1.74 Å, where Hf had 8 O at 2.06 to 2.39 Å. At a charge of 0, with two unpaired electrons and 96% of the atoms' spin on one Cr, it has 4 O at 1.82 Å, where Hf had 8 O at 2.06 to 2.39 Å. At a charge of −1, with three unpaired electrons and 95% of the atoms' spin on one Cr, it has 6 O at 1.95 to 2.10 Å, where Hf had 8 O at 2.06 to 2.39 Å, and lies 0.3 Å off the site. At a charge of −2, with four unpaired electrons and 95% of the atoms' spin on one Cr, it has 6 O at 1.98 to 2.28 Å, where Hf had 8 O at 2.06 to 2.39 Å, and lies 0.4 Å off the site.", "These energies put the crystal 32 meV per atom above its competing phases of other formulas, so it is taken as level with them, which narrows the chemical potentials' range or fixes them.", "At a charge of 0 the defect can capture an electron from the conduction-band bottom, which frees 3.18 eV. The atoms then move, by 5.3 amu^½ Å in mass-weighted distance, and give 1.81 eV to phonons, so the emission peaks at 1.38 eV. Of that relaxation, 0.39 eV is the correction for the cell's size, mostly for the ions' polarisation beyond it. The motion and its forces are only those within the cell. By the forces that set off that motion, the phonons' mean energy is 55 meV, and so the Huang–Rhys factor is 33. That makes the band 0.74 eV wide at half its height in the cold, and 0.84 eV at 300 K. The two states' parabolas cross 0.26 eV up, which is the classical barrier to capture without light. Any error in HSE06's gap passes into these energies. Stiff modes rule the phonons' mean energy, so the Huang–Rhys factor is a lower bound. This isn't the light of a transition within Cr's own d or f shells, which wasn't calculated. The electron is taken from its band's edge, though by this method it first traps itself in this crystal, by 0.31 eV, which would lower the zero-phonon line by as much. In our tests in GaN, this method's emission peaks were 0.15 to 0.9 eV too low.", "At a charge of 0 and −4 at least one starting structure didn't settle, or rearranged the whole cell, and is left out. Where Cr has a partly filled d or f shell, its levels are less sure, since r²SCAN misplaces such a shell.", "These numbers aren't settled, and are only for information. The charges that came out stable are +2, +1, 0, −1, −2 and −4. With the Fermi level at the valence-band top, the formation energy came out at 14.03 eV at a charge of −3. Counted from the valence-band top, the runs put the level (−2/−4) at 5.53 eV.", "O₂ is taken as no richer than at 1000 K and 1 bar, and all else is at 0 K. With the Fermi level less than 1.48 eV above the valence-band top, or less than 2.16 eV below the conduction-band bottom, its energy is below zero, so it would form until it had pushed the Fermi level back.", "By this method, the last electron at a charge of −4 is bound hardly more deeply, if at all, than one that traps itself in the perfect crystal, which gains 0.31 eV with its self-interaction avoided. So it may belong or pass to the host, and that charge may not be stable. The charge +1 is stable by only 0.06 eV, which is within this method's error, so it may not be stable at all. Its structure at a charge of −4 isn't described here, and may differ by bonds that are broken or made. Only the nearest neighbours are listed, so longer bonds may be left out. HSE06 often makes so wide a gap too narrow, by a few tenths of an eV or, in the widest, by over 2 eV, so levels may lie further from one edge or both than is given, and one just inside the true gap may be missed. The edges' error also passes into the formation energies of charged states, and of those with a shallow or localised carrier."]}, "run_times": {"this_property": ["Our DFT code, HSE06 single point with band energies (12 atoms, 75 k-points, bands at 7 k-points): 78 s on 16 vCPUs (AMD EPYC).", "Our DFT code, r²SCAN single point with band energies (12 atoms, 147 k-points, bands at 4 k-points): 10 s on 4 vCPUs (AMD EPYC).", "Our DFT code, r²SCAN DFPT Γ-point phonons, permittivity and Born charges with their ground state (12 atoms, 75 k-points, 75-point k-mesh for the density and further k-points of its own for the field's response): 21 s on 16 vCPUs (AMD EPYC).", "pydefect, finite-size charge corrections, 45 runs: 2 to 3 s each on 4 vCPUs, summing to 1.9 min.", "Our DFT code, r²SCAN single point, 8 runs (60 atoms, 1 k-point): from 18 s to 90 s (spin-polarised, charged cell) on 4 vCPUs (Intel Xeon), summing to 8.1 min.", "Its runs, timed or not, include those on the perfect crystal, and any on an element, but not those behind its hull of competing phases."]}}